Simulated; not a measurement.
{"material": "amorphous Hf₀.₈Mg₀.₂O₁.₁N₀.₄₇ on Si", "family": "amorphous insulators on silicon, germanium and other cubic channels", "design": {"channel": "Si", "host": "Hf", "guest": "Mg", "share": 0.2, "nitrogen": 0.3}, "what": "one cell of amorphous Hf₀.₈Mg₀.₂O₁.₁N₀.₄₇", "formula": "Hf32Mg8N18O45", "method": "Quenched from the melt with the learned potential PET-MAD, which also gave the vibrations, and relaxed with its cell in r²SCAN (our DFT code). The gap with vibrations is from one snapshot, so its difference from the gap at rest is noisy. A gap is at Γ. It passes over one filled level for every 20 anions, and up to as many empty ones that are spread over fewer than ten atoms. The optical permittivity is from r²SCAN in VASP.", "check_against_measurements": {"summary": "This method failed its check, against internal photoemission from one group on 12 channels and photoemission from seven groups on silicon. Between channels, a change in the insulator's conduction edge over the channel's valence edge was 0.68 eV off (root mean square), where 0.5 was allowed and predicting no change gives 0.70. A change of insulator was 0.69 eV off for electrons, against 0.64, and 0.87 for holes, against 0.92. Without silica, both were about twice as far off as predicting no change. Against internal photoemission, the conduction edges of insulators other than silica lay 0.5 eV too low on silicon, on average, and 0.5 eV too high on germanium. Barriers for holes were 0.7 eV too high on average, and Al₂O₃'s and HfO₂'s on silicon 0.9 to 2.3 eV too high. Nine of the alloy channels weren't compared, SiGe among them. The channel's gap, which the barrier for electrons subtracts, is unchecked, as are the density, the permittivity and the bonds.", "properties": {}}, "caveats": ["By our own rule, a cell is partly crystallised if its cations' strongest Bragg peak is over half a perfect crystal's. Glassy ones have 0.15 to 0.4 of it, and some lie between.", "The hybrid's gaps of these glasses can miss those of real films by about 2 eV either way. Silica's is 9.9 eV against a measured 8.9 (Afanas'ev and Stesmans, 2000)."], "quench_ps": 13.8, "partly_crystallised": false, "density_g_cm3": 8.445, "optical_permittivity_zz": 4.742, "gap_ev": {"r2scan": 3.416, "hse06": 4.224, "dielectric_dependent_pbe0": 4.647, "dielectric_dependent_pbe0_with_vibrations": 4.241}, "cations": {"Hf": {"anions_around": 6.094, "median_bond_angstrom": 2.125}, "Mg": {"anions_around": 4.625, "median_bond_angstrom": 2.044}}, "largest_force_left_ev_angstrom": 0.037, "structure_from_learned_potential": {"lattice_angstrom": [[11.085, 0.0, 0.0], [0.0, 11.085, 0.0], [0.0, 0.0, 11.085]], "sites_fractional": [["N", 0.1106, 0.5359, 0.3145], ["N", 0.4102, 0.3204, 0.4316], ["O", 0.1131, 0.8318, 0.2612], ["Hf", 0.7388, 0.9244, 0.277], ["N", 0.2533, 0.1448, 0.5583], ["O", 0.397, 0.1637, 0.213], ["Hf", 0.0356, 0.5053, 0.4776], ["O", 0.4161, 0.499, 0.6286], ["O", 0.8714, 0.8134, 0.3916], ["Hf", 0.1049, 0.2704, 0.8536], ["O", 0.7013, 0.5081, 0.2767], ["N", 0.8345, 0.9264, 0.6582], ["Mg", 0.659, 0.1542, 0.4905], ["Hf", 0.4366, 0.0448, 0.6684], ["O", 0.5655, 0.8568, 0.9279], ["Hf", 0.2525, 0.4112, 0.3333], ["O", 0.4457, 0.8084, 0.2443], ["Hf", 0.7226, 0.6792, 0.3908], ["O", 0.179, 0.3893, 0.5102], ["Hf", 0.931, 0.7623, 0.6601], ["Hf", 0.2036, 0.9897, 0.9379], ["Mg", 0.3878, 0.6009, 0.4756], ["Mg", 0.1956, 0.7353, 0.6261], ["N", 0.6329, 0.8425, 0.4282], ["N", 0.2423, 0.3892, 0.1508], ["Hf", 0.365, 0.1347, 0.3896], ["O", 0.92, 0.4418, 0.1732], ["N", 0.0659, 0.0831, 0.8319], ["Mg", 0.3912, 0.251, 0.8729], ["O", 0.288, 0.6837, 0.7648], ["Hf", 0.832, 0.3249, 0.6371], ["O", 0.598, 0.0129, 0.7543], ["Hf", 0.6423, 0.0262, 0.9391], ["O", 0.7329, 0.7016, 0.6149], ["Mg", 0.6199, 0.566, 0.9296], ["N", 0.7087, 0.7372, 0.2162], ["N", 0.4778, 0.8384, 0.6332], ["Hf", 0.8892, 0.282, 0.0662], ["Hf", 0.7921, 0.5855, 0.1231], ["O", 0.2978, 0.7478, 0.4765], ["Hf", 0.9252, 0.9793, 0.4946], ["Hf", 0.5948, 0.5744, 0.6498], ["Hf", 0.8906, 0.0807, 0.7606], ["Mg", 0.1661, 0.8874, 0.422], ["O", 0.5202, 0.6317, 0.8028], ["Hf", 0.9008, 0.8193, 0.9827], ["N", 0.0458, 0.048, 0.37], ["O", 0.2482, 0.1813, 0.9578], ["Hf", 0.3833, 0.5094, 0.0986], ["Hf", 0.597, 0.3115, 0.0275], ["Hf", 0.1077, 0.5193, 0.11], ["Hf", 0.2788, 0.8248, 0.1684], ["O", 0.0396, 0.3777, 0.9869], ["O", 0.6372, 0.9681, 0.1271], ["O", 0.8779, 0.9195, 0.1584], ["O", 0.2487, 0.6472, 0.1484], ["O", 0.5708, 0.5796, 0.4635], ["N", 0.9841, 0.1204, 0.6022], ["O", 0.5171, 0.3771, 0.1751], ["O", 0.7748, 0.0507, 0.404], ["N", 0.3334, 0.8484, 0.9965], ["N", 0.9388, 0.3424, 0.4773], ["N", 0.0694, 0.866, 0.5809], ["O", 0.7854, 0.2557, 0.2106], ["O", 0.7288, 0.4441, 0.0153], ["O", 0.3936, 0.5301, 0.3082], ["Hf", 0.406, 0.8116, 0.8249], ["N", 0.2432, 0.36, 0.7699], ["O", 0.31, 0.9611, 0.3563], ["Mg", 0.1467, 0.0219, 0.6705], ["Mg", 0.9924, 0.7078, 0.2916], ["O", 0.6819, 0.3269, 0.4385], ["O", 0.063, 0.8949, 0.0136], ["O", 0.7458, 0.1776, 0.6495], ["O", 0.0215, 0.1681, 0.1174], ["O", 0.7131, 0.4532, 0.6899], ["O", 0.0486, 0.6207, 0.6127], ["O", 0.8172, 0.9676, 0.9079], ["O", 0.7517, 0.1981, 0.9724], ["O", 0.2134, 0.0153, 0.1327], ["O", 0.8801, 0.5755, 0.4011], ["Hf", 0.0367, 0.9966, 0.1924], ["Hf", 0.2432, 0.2013, 0.1429], ["O", 0.9298, 0.2873, 0.7814], ["N", 0.4691, 0.4163, 0.9357], ["O", 0.9615, 0.7539, 0.8289], ["N", 0.501, 0.0506, 0.4892], ["Hf", 0.4469, 0.8662, 0.4397], ["O", 0.2465, 0.5326, 0.9664], ["Hf", 0.0847, 0.2001, 0.4753], ["Hf", 0.3414, 0.5143, 0.8163], ["Hf", 0.826, 0.3801, 0.3313], ["Hf", 0.33, 0.3135, 0.6067], ["N", 0.3031, 0.9656, 0.7744], ["O", 0.5186, 0.1596, 0.9624], ["O", 0.1971, 0.2304, 0.3226], ["O", 0.9613, 0.6636, 0.112], ["Hf", 0.5616, 0.7937, 0.1029], ["O", 0.7544, 0.6893, 0.9787], ["O", 0.4498, 0.2215, 0.7082], ["Hf", 0.6581, 0.8772, 0.6123], ["Hf", 0.5425, 0.4186, 0.3494], ["O", 0.5239, 0.6219, 0.0686]]}, "structure_after_r2scan": {"lattice_angstrom": [[10.915, 0.254, -0.168], [0.254, 11.103, 0.024], [-0.168, 0.024, 11.169]], "sites_fractional": [["N", 0.1162, 0.5356, 0.3154], ["N", 0.424, 0.3137, 0.4384], ["O", 0.1111, 0.8343, 0.2634], ["Hf", 0.737, 0.9206, 0.274], ["N", 0.2619, 0.1481, 0.568], ["O", 0.4001, 0.1516, 0.2221], ["Hf", 0.0379, 0.5074, 0.4753], ["O", 0.408, 0.5061, 0.6289], ["O", 0.8738, 0.8193, 0.3872], ["Hf", 0.1034, 0.276, 0.8469], ["O", 0.6983, 0.5077, 0.2783], ["N", 0.8306, 0.9351, 0.6549], ["Mg", 0.652, 0.161, 0.4948], ["Hf", 0.4225, 0.0582, 0.6744], ["O", 0.5717, 0.8493, 0.9258], ["Hf", 0.2557, 0.4056, 0.3318], ["O", 0.4313, 0.8016, 0.2466], ["Hf", 0.7191, 0.6779, 0.3908], ["O", 0.1841, 0.388, 0.5084], ["Hf", 0.9274, 0.7659, 0.6574], ["Hf", 0.2023, 0.9915, 0.9368], ["Mg", 0.3784, 0.5963, 0.4725], ["Mg", 0.1931, 0.7328, 0.6265], ["N", 0.6279, 0.8443, 0.415], ["N", 0.2465, 0.3835, 0.1516], ["Hf", 0.3702, 0.1328, 0.3978], ["O", 0.9263, 0.4391, 0.1741], ["N", 0.0623, 0.0872, 0.8348], ["Mg", 0.3923, 0.2558, 0.8832], ["O", 0.2821, 0.6887, 0.7725], ["Hf", 0.8191, 0.3386, 0.6262], ["O", 0.5894, 0.0054, 0.7557], ["Hf", 0.6433, 0.0173, 0.9384], ["O", 0.7445, 0.7115, 0.5994], ["Mg", 0.6221, 0.5533, 0.9307], ["N", 0.7077, 0.7375, 0.2142], ["N", 0.4996, 0.7955, 0.6322], ["Hf", 0.8906, 0.2888, 0.0578], ["Hf", 0.7914, 0.5898, 0.1238], ["O", 0.2931, 0.7481, 0.4788], ["Hf", 0.9216, 0.985, 0.4922], ["Hf", 0.5854, 0.613, 0.6481], ["Hf", 0.8814, 0.0881, 0.7571], ["Mg", 0.1631, 0.8867, 0.4238], ["O", 0.513, 0.6244, 0.8121], ["Hf", 0.9066, 0.8131, 0.9805], ["N", 0.0399, 0.0536, 0.3691], ["O", 0.2496, 0.1789, 0.9599], ["Hf", 0.3895, 0.5039, 0.0998], ["Hf", 0.6077, 0.3022, 0.0403], ["Hf", 0.1083, 0.5161, 0.1069], ["Hf", 0.2672, 0.8153, 0.1591], ["O", 0.0375, 0.3792, 0.9812], ["O", 0.6284, 0.9631, 0.1223], ["O", 0.8765, 0.9246, 0.1524], ["O", 0.2443, 0.6409, 0.1443], ["O", 0.5657, 0.5855, 0.4625], ["N", 0.9838, 0.1216, 0.6011], ["O", 0.521, 0.3705, 0.1834], ["O", 0.7604, 0.0506, 0.4038], ["N", 0.3476, 0.8405, 0.9998], ["N", 0.9426, 0.3486, 0.4766], ["N", 0.0671, 0.8673, 0.58], ["O", 0.7762, 0.2635, 0.1971], ["O", 0.7357, 0.4364, 0.0185], ["O", 0.3912, 0.5252, 0.3095], ["Hf", 0.4116, 0.8064, 0.8249], ["N", 0.2446, 0.3636, 0.7719], ["O", 0.3062, 0.9666, 0.373], ["Mg", 0.1412, 0.0195, 0.6725], ["Mg", 0.994, 0.7092, 0.291], ["O", 0.695, 0.3283, 0.4435], ["O", 0.0728, 0.8846, 0.014], ["O", 0.7397, 0.188, 0.6531], ["O", 0.0269, 0.1735, 0.122], ["O", 0.7117, 0.4756, 0.6789], ["O", 0.0489, 0.6227, 0.6083], ["O", 0.8193, 0.9637, 0.9034], ["O", 0.762, 0.1951, 0.9632], ["O", 0.2132, 0.0103, 0.1318], ["O", 0.8841, 0.5782, 0.3868], ["Hf", 0.0332, 0.0003, 0.1932], ["Hf", 0.2426, 0.1952, 0.146], ["O", 0.9321, 0.3008, 0.7662], ["N", 0.4731, 0.4139, 0.9454], ["O", 0.9621, 0.7526, 0.8261], ["N", 0.5068, 0.0352, 0.5085], ["Hf", 0.4425, 0.8545, 0.4351], ["O", 0.245, 0.5293, 0.9665], ["Hf", 0.0848, 0.2009, 0.4783], ["Hf", 0.3412, 0.5175, 0.8205], ["Hf", 0.8308, 0.38, 0.3233], ["Hf", 0.3358, 0.325, 0.6114], ["N", 0.3024, 0.9611, 0.7748], ["O", 0.5245, 0.1587, 0.9694], ["O", 0.2, 0.2259, 0.3266], ["O", 0.963, 0.6638, 0.1146], ["Hf", 0.5452, 0.7963, 0.0991], ["O", 0.7625, 0.6805, 0.9737], ["O", 0.4524, 0.2242, 0.7205], ["Hf", 0.6519, 0.8957, 0.6015], ["Hf", 0.5473, 0.4201, 0.3552], ["O", 0.5312, 0.6177, 0.0743]]}, "run_times": ["r²SCAN and HSE06 on the channel's crystal in our DFT code (8 atoms): 26 s on 16 vCPUs (Intel Xeon).", "melt, quench and vibrations of the glass with PET-MAD, 6 runs (103 atoms): 2,665 to 5,043 s each on 4 vCPUs (AMD EPYC).", "r²SCAN relaxation of the glass in our DFT code, 6 runs (103 atoms): 160 to 564 s each on 16 vCPUs (AMD EPYC, Intel Xeon).", "levels of the glass in our DFT code, once with HSE06 and twice with dielectric-dependent PBE0, 6 runs (103 atoms): 505 to 885 s each on 16 vCPUs (AMD EPYC, Intel Xeon).", "melt and quench of the insulator on the channel with PET-MAD, 10 runs (220 atoms): 639 to 3,434 s each on 16 vCPUs (AMD EPYC, Intel Xeon).", "r²SCAN relaxation of the stack in our DFT code, 10 runs (220 atoms): 149 to 372 s each on 16 vCPUs (AMD EPYC, Intel Xeon)."]}